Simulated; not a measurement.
{"material": "amorphous Si₅₈Mg₄₂ oxynitride with 26% N", "nominal_atomic_percent": {"Mg": 17.51, "N": 15.16, "O": 43.14, "Si": 24.18}, "how_its_cells_were_made": "The learned potential PET-MAD-S 1.6 cooled 6 melts of about 101 atoms (starting temperature 3800 to 4100 K) at 83 to 90 K/ps, with its pressure corrected to DFT's, to 45% of their starting temperature, and then to 300 K in a few ps. VASP, in r²SCAN+rVV10 without spin, then relaxed each glass's atoms and volume at 0 K. Springs kept the hot anions from pairing. So fast a quench leaves more disorder than a real glass has, and the composition may really crystallise or unmix.", "cells": 6, "density": {"method": "The volume that VASP's r²SCAN+rVV10 gave after the learned potential's quench.", "known_error": "It was 4% from the measured density (root mean square) in 45 oxide glasses and dense films.", "g_per_cm3": 2.81}, "thermal_conductivity": {"method": "Calculated by the harmonic theory of Allen and Feldman, in r²SCAN+rVV10 without spin, by our plane-wave PAW DFT code. That relaxed each cell's atoms again at its volume, to 0.003 eV/Å, and found its force constants by perturbation theory, at 500 eV and Γ. They were interpolated to 4×4×4 wavevectors, with the long-ranged forces of the Born charges. A mode's diffusivity sums its couplings to the others by the heat flux, and we gave that sum's delta function a Gaussian's standard deviation of 1.4 to 1.5 meV, which is four spacings of the lower half of the modes. The modes have Bose–Einstein statistics, and the structure is frozen at every temperature. Anharmonicity, the long free paths of sound waves, any electrons' heat and a film's interfaces are left out.", "known_error": "It usually reads low, and it failed its check on films. For about 55 bulk oxide glasses at room temperature, it gave a median 0.8 of the measured value, and 0.65 to 1.1 for eight in ten. About a quarter of those were measured as diffusivities, which we multiplied by our own heat capacities. For 19 oxide and nitride films the median was 0.8 too, but that range was 0.5 to 1.6, and it predicted the changes between one laboratory's films no better than assuming none. In–Zn and In–Ga–Zn oxides read 0.45 to 0.75, and no oxide of Hf or Zr could be checked. Other temperatures are nearly unchecked, and the cold values can be much lower still, as Si₃N₄'s was at 100 K.", "numerical_tests": "In tests on three to fourteen oxide cells each, other k-points, a higher cutoff or HSE06 moved the value at 300 K by under 2%. Twice the atoms moved Al₂O₃'s by 2%, and SiO₂'s by −1 ± 8%. VASP's force constants, with our own sum, agreed within 3% in two cells.", "at_300_k_w_per_m_k": 1.11, "its_standard_error_over_the_cells": 0.02, "by_cell_at_300_k_w_per_m_k": {"1": 1.14, "2": 1.12, "3": 1.16, "4": 1.15, "5": 1.07, "6": 1.04}, "thermal_diffusivity_at_300_k_mm2_per_s": 0.505, "by_temperature_w_per_m_k": {"100 K": 0.495, "150 K": 0.737, "200 K": 0.906, "250 K": 1.03, "300 K": 1.11, "400 K": 1.23, "500 K": 1.29, "600 K": 1.34}}, "minimum_thermal_conductivity": {"method": "Cahill and Pohl's formula, for comparison, with the speeds of sound from Voigt's averages of VASP's r²SCAN+rVV10 elastic constants. For those a learned potential proposed how the ions follow a strain.", "known_error": "For about 75 oxides and nitrides, the value at 300 K was a median 1.0 times the measured one, and 0.7 to 1.6 for eight in ten. Such cells' Young's moduli average about a fifth under the measured ones, so the speeds are probably a tenth low.", "longitudinal_and_transverse_speeds_km_per_s": [7.49, 4.13], "at_300_k_w_per_m_k": 1.3, "at_high_temperature_w_per_m_k": 1.7}, "thermodynamics": {"method": "Our harmonic sums over the same r²SCAN+rVV10 modes of our DFT code, at constant volume.", "known_error": "They weren't checked against measurements. They leave out anharmonicity, expansion, the glass transition and the configurational entropy.", "heat_capacity_j_per_g_k": {"100 K": 0.252, "150 K": 0.424, "200 K": 0.569, "250 K": 0.687, "300 K": 0.783, "400 K": 0.922, "500 K": 1.01, "600 K": 1.07}, "vibrational_entropy_at_300_k_j_per_k_and_mole_of_atoms": 13.8, "zero_point_energy_mev_per_atom": 95.0}, "vibrations": {"method": "Our sums over the same harmonic r²SCAN+rVV10 modes and Allen–Feldman diffusivities of our DFT code, with the cells pooled. A participation ratio is 1 where all atoms share a mode's energy equally.", "known_error": "They weren't checked against measurements. In four cells of various glasses, VASP's wavenumbers agreed within about 5 cm⁻¹ (root mean square). So small a cell describes the lowest band poorly, and overstates a localised mode's participation ratio.", "columns": ["per cent of the modes", "their mean diffusivity in mm²/s", "per cent of the conductivity at 300 K", "their mean participation ratio at Γ", "per cent of the infrared intensity at Γ, by the Born charges of every cell"], "by_wavenumber_per_cm": {"0 to 100": [3.2, 1.139, 11.4, 0.32, 0.4], "100 to 200": [12.0, 0.711, 25.7, 0.44, 1.9], "200 to 300": [14.8, 0.59, 24.4, 0.44, 4.2], "300 to 400": [14.1, 0.487, 17.2, 0.47, 6.3], "400 to 500": [12.5, 0.4, 10.9, 0.47, 10.0], "500 to 600": [9.7, 0.29, 5.2, 0.38, 8.5], "600 to 700": [6.5, 0.187, 1.8, 0.26, 5.6], "700 to 800": [5.5, 0.142, 0.9, 0.21, 8.3], "800 to 900": [5.8, 0.15, 0.8, 0.16, 15.6], "900 to 1000": [7.0, 0.186, 0.9, 0.17, 21.1], "1000 to 1100": [6.0, 0.216, 0.7, 0.15, 13.1], "1100 to 1200": [2.6, 0.21, 0.2, 0.07, 4.4], "1200 to 1300": [0.3, 0.05, 0.0, 0.02, 0.5]}}, "dielectric_response": {"method": "Perturbation theory in r²SCAN+rVV10 by our DFT code, on a shifted 2×2×2 mesh, with the ions' part from the harmonic modes at Γ. One soft mode can dominate that part in a cell, so these are medians over every cell.", "known_error": "These weren't themselves checked against measurements. In 356 oxide cells both constants were a median 2% above those of a method in VASP, whose static constant erred by about 25% against measured oxides. That one was 1.6 to 1.8 times too high for five of nine films with much La or Zr, and only 0.4 to 0.6 of the four highest measured constants, those of Nb₂O₅, SrTa₂O₆, LaLuO₃ and a bismuth borate.", "electronic_dielectric_constant": 2.89, "static_dielectric_constant": 7.98, "mean_born_charges_e": {"Mg": 2.05, "N": -2.13, "O": -1.81, "Si": 3.07}}, "run_times": ["r²SCAN+rVV10 relaxation, perturbation theory with a field and Allen–Feldman sums in our DFT code, 6 runs (96 to 103 atoms): 328 to 446 s each on 16 vCPUs (AMD EPYC)."]}